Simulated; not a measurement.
{"formula": "KInF4", "space_group": "Pnma", "property": "band gap", "method": {"name": "HSE06, without phonons or spin–orbit coupling, but for the values that name the coupling", "program": "dft"}, "notes": ["Coordinates of k are in the reciprocal axes of the conventional cell."], "values": {"band_gap_eV": 6.74, "gap_type": "indirect, but nearly direct", "valence_top_at": "zone-boundary point k = (0.5, 0, 0)", "conduction_bottom_at": "Γ", "least_direct_gap_eV": 6.76, "least_direct_gap_at": "Γ", "band_gap_with_spin_orbit_eV": 6.74}, "structure": {"cell": {"a": 12.473, "b": 7.926, "c": 8.183}, "sites": [["K", "4c", 0.0097, 0.25, 0.1225], ["K", "4c", 0.0304, 0.25, 0.6256], ["In", "8d", 0.2459, 0.5013, 0.373], ["F", "4c", 0.2902, 0.25, 0.3186], ["F", "4c", 0.303, 0.25, 0.9256], ["F", "8d", 0.0879, 0.055, 0.3593], ["F", "8d", 0.0964, 0.0578, 0.89], ["F", "8d", 0.242, 0.0627, 0.6231]], "relaxed_in": "r²SCAN", "starting_structure": "a calculated one from the Materials Cloud three-dimensional crystals database, as copied in the data set Massive Atomic Diversity"}, "ground_state": {"method": "r²SCAN", "program": "dft", "energy_above_hull_meV_per_atom": 1, "band_gap_eV": 5.43, "magnetic_order": "none"}, "notes_on_the_results": {"notes": ["At their nearest, the two edges' k-points lie 0.25 Å⁻¹ apart.", "Spin–orbit coupling doesn't change the gap in r²SCAN on this structure, and so is taken not to change HSE06's."], "on_the_method": {"known_error": "In our tests on 19 halides to which it gave over 6 eV, HSE06 was 2 eV narrower than the measured gap on average."}}, "run_times": {"this_property": ["HSE06 single point with band energies (48 atoms, 8 k-points, bands at 4 k-points): 41 s on 32 vCPUs (AMD EPYC).", "r²SCAN+SOC single point with band energies (48 atoms, 18 k-points, with a search for the band edges over many further k-points): 54 s on 16 vCPUs (AMD EPYC).", "Together these used 36 vCPU-minutes.", "Of these, the runs added for a study of the band edges with spin–orbit coupling (methods run: r²SCAN+SOC) used 14 vCPU-minutes.", "A calculation may also rest on runs that weren't added for it."]}}